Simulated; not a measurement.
{"subject": "Diffusion of Na along the Σ3 (111)[1-10] symmetric tilt boundary of Mo (bcc)", "series": ["Solutes and the host's own atoms diffusing along the Σ3 (111)[1-10] symmetric tilt boundary of Mo (bcc), in which the moving element changes", "Diffusion of Na along grain boundaries of Mo (bcc), in which the boundary changes", "Diffusion of Na along the Σ3 (111)[1-10] symmetric tilt boundary of metals, in which the host changes"], "method": "Plane-wave PAW r²SCAN, at a cutoff of 450 eV, with no spin–orbit coupling, zero-point energy, tunnelling or entropy. The periodic cell has 120 sites and one defect, 8.9 Å from its images. Its size is fixed, as are the atoms at its second boundary, 13.9 Å away. The perfect crystal's cell has 128 sites, and meshes that are about as dense. A learned potential proposed the defect's forms and the hops between them, some of several atoms at once, within about 4.5 Å of the boundary. An optimiser of ours then relaxed on r²SCAN's forces the forms that might be lowest, and the forms and saddles of the lowest routes, aiming at 0.03 eV/Å, on 6 k-points and with a Gaussian smearing of 0.25 eV. Those runs had no spin. It passed by those of the host's hops that the potential, corrected by the case's DFT results, put about 0.3 eV or more under their route's top. For some lesser hop it found only a path that stays under the route's top, and no saddle. Hops in which atoms pass from site to site in a ring round the cell were left out. Each relaxed hop was traced from end to end, in steps that move no atom by more than about 1 Å, so a short one may have no points but its ends and its top. No frequencies were calculated. Each energy is a single point on 30 k-points, with a search for lower electronic states, extrapolated from a smearing of 0.15 eV. There the program solves a few k-points and interpolates to the rest, and the search's trials take a coarser mesh. The other methods are such single points on r²SCAN's deciding structures, on 30 k-points, scaled to their own volume of Mo: PBEsol (300 eV, lengths × 0.9932) and RPBE (300 eV, lengths × 1.008). Lengths, charges and moments are r²SCAN's. A route is a chain of hops that carries Na on without end, at least partly along the named direction, and its migration barrier is its highest point over that defect's lowest form. A guest and its vacancy or extra atom travel together, within about half the cell's width, so routes on which they part are left out. Each activation energy counts from the lowest state in its own cell, so where the boundary binds the mover it can have a higher one than the crystal and still carry more. An activation energy adds the cost of forming that defect from the lowest state of Na in the same cell, with the host's atoms taken from or given to the perfect crystal.", "known_errors": "In random cases without a gap, a second search, twice as hard and on another potential, changed the easiest direction's value by 0.03 eV on average (2% of the mean value), and by over 0.1 eV in 4 of 32, and the other direction's by 0.02 eV on average (1% of the mean value), and by over 0.1 eV in 3 of 32. In tests, mostly of metals' grain boundaries, a new search in a cell of about twice the area changed the easiest direction's value by 0.15 eV on average (8% of the mean value), and by over 0.1 eV in 7 of 12, and the other direction's by 0.13 eV on average (6% of the mean value), and by over 0.1 eV in 3 of 11. One ordered boundary or interface at 0 K isn't a real one, which is more disordered and has many routes.", "lab_check": "This sort missed its lab check, of activation energies in metals. Differences between guests in one metal were off by 0.41 eV, or 148% of their measured size. Differences between metals' self-diffusion were off by 0.50 eV, or 54% of their measured size. Most guests' measurements are of the triple product, which includes segregation, and were compared with the route's top over the guest in the perfect crystal. The median of three of our higher-energy boundaries stood for a polycrystal. Each was taken in its easiest direction, though a real polycrystal needs the harder ones too.", "clean_boundary": {"method": "r²SCAN", "crystal": "bcc", "sigma": 3, "disorientation_deg": 60.0, "energy_J_m2": 2.026, "excess_volume_A": 0.26, "work_of_separation_J_m2": 4.41, "roomiest_hole_radius_A": 2.1, "roomiest_hole_radius_in_the_bulk_A": 1.76, "repeat_in_coincidence_cells": 1, "found_by": "A search of 2,861 trials on interatomic potentials, ranked by the learned PET-MAD, varied the grains' slide, the boundary's number of atoms and its repeat, at the crystal's composition. r²SCAN relaxed the lowest candidates, and this is the lowest of those that ended soundly, or the simplest that ties with it. Another form lies within 3% of its energy."}, "doubts": ["Some of these results are doubtful; see the notes after them."], "in_the_perfect_crystal": [{"defect": "Na on a site", "searched": {"PET-MAD": {"starts": 5, "forms": 1}, "r²SCAN": {"forms": 1}}, "forms": [{"form": "A", "Na": {"neighbours_A": {"Mo": [2.78, 2.78, 2.78, 2.78, 2.78, 2.78, 2.78, 2.78, 3.14, 3.14, 3.14, 3.14, 3.14, 3.14]}, "next_atom_beyond_those_A": 4.46, "Voronoi_volume_A3": 16.3, "from_the_nearest_Mo_site_A": 0.0, "Bader_charge_e": 0.71}, "over_the_lowest_form_eV": {"r²SCAN": 0.0}}], "lowest_form_over_the_lowest_state_of_Na_here_eV": {"r²SCAN": 0.0, "PBEsol": 0.0, "RPBE": 0.0}}, {"defect": "Na in place of Mo, with one Mo vacancy", "searched": {"PET-MAD": {"starts": 25, "forms": 6, "paths": 14}, "r²SCAN": {"forms": 4, "paths": 2}}, "forms": [{"form": "A", "Na": {"neighbours_A": {"Mo": [2.74, 2.74, 2.74, 2.87, 2.88, 2.88, 3.0, 3.0, 3.0, 3.05, 3.32, 3.32, 3.32]}, "next_atom_beyond_those_A": 4.15, "Voronoi_volume_A3": 18.8, "from_the_nearest_Mo_site_A": 0.33, "Bader_charge_e": 0.71}, "emptiest_Mo_site_before_it_was_emptied": {"neighbours_A": {"Mo": [2.73, 2.73, 2.73, 2.73, 2.73, 2.73, 2.73, 2.73, 3.15, 3.15, 3.15, 3.15, 3.15, 3.15]}, "next_atom_beyond_those_A": 4.46, "Voronoi_volume_A3": 15.6}, "nearest_atom_to_that_site_now_A": 2.4, "Na_to_that_A": 2.4, "over_the_lowest_form_eV": {"r²SCAN": 0.0}}, {"form": "B", "Na": {"neighbours_A": {"Mo": [2.78, 2.78, 2.78, 2.78, 2.78, 2.79, 2.79, 2.79, 3.13, 3.13, 3.13, 3.13, 3.14, 3.14]}, "next_atom_beyond_those_A": 4.45, "Voronoi_volume_A3": 16.3, "from_the_nearest_Mo_site_A": 0.01, "Bader_charge_e": 0.71}, "emptiest_Mo_site_before_it_was_emptied": {"neighbours_A": {"Mo": [2.73, 2.73, 2.73, 2.73, 2.73, 2.73, 2.73, 2.73, 3.15, 3.15, 3.15, 3.15, 3.15, 3.15]}, "next_atom_beyond_those_A": 4.46, "Voronoi_volume_A3": 15.6}, "nearest_atom_to_that_site_now_A": 2.67, "Na_to_that_A": 4.44, "over_the_lowest_form_eV": {"r²SCAN": 0.38}}], "lowest_form_over_the_lowest_state_of_Na_here_eV": {"r²SCAN": 2.74, "PBEsol": 2.69, "RPBE": 2.45}, "main_hops": [{"hop": 1, "between_forms": ["A", "A"], "atoms_that_move_A": [["Na", 2.07]], "Na_at_the_top": {"neighbours_A": {"Mo": [2.73, 2.73, 2.73, 2.73, 2.73, 2.73]}, "next_atom_beyond_those_A": 3.39, "Voronoi_volume_A3": 20.2, "Bader_charge_e": 0.72}, "top_over_its_two_ends_eV": {"r²SCAN": [0.3, 0.3]}, "top_over_the_lowest_form_eV": {"r²SCAN": 0.3}}, {"hop": 2, "between_forms": ["A", "B"], "atoms_that_move_A": [["Mo", 2.65]], "Mo_at_the_top": {"neighbours_A": {"Mo": [2.65, 2.66, 2.66, 2.71, 2.71, 2.73]}, "next_atom_beyond_those_A": 3.08, "Voronoi_volume_A3": 19.2, "Bader_charge_e": 0.05}, "top_over_its_two_ends_eV": {"r²SCAN": [1.41, 1.02]}, "top_over_the_lowest_form_eV": {"r²SCAN": 1.41}}], "lowest_route_in_any_direction": {"hops_in_a_repeat": 7, "repeat_A": 2.74, "highest_hop": 2, "migration_barrier_eV": {"r²SCAN": 1.41, "PBEsol": 1.32, "RPBE": 1.27}}}, {"defect": "Na as an interstitial, or on a site beside an interstitial Mo atom", "not_calculated": "The learned potential put this defect's forms, and any routes that it found, over 1 eV above another's."}], "at_the_boundary": [{"defect": "Na on a site", "searched": {"PET-MAD": {"starts": 25, "forms": 9}, "r²SCAN": {"forms": 3}}, "forms": [{"form": "A", "Na": {"height_A": 0.01, "neighbours_A": {"Mo": [2.84, 2.85, 2.89, 2.89, 2.91, 2.94, 3.01, 3.03, 3.13, 3.14, 3.22, 3.23, 3.29, 3.3]}, "next_atom_beyond_those_A": 4.45, "Voronoi_volume_A3": 19.1, "from_the_nearest_Mo_site_A": 0.01, "Bader_charge_e": 0.72}, "over_the_lowest_form_eV": {"r²SCAN": 0.0}}], "lowest_form_over_the_lowest_state_of_Na_here_eV": {"r²SCAN": 0.0, "PBEsol": 0.0, "RPBE": 0.0}}, {"defect": "Na in place of Mo, with one Mo vacancy", "searched": {"PET-MAD": {"starts": 261, "forms": 259, "paths": 517}, "r²SCAN": {"forms": 18, "paths": 5, "further_tops_looked_at": 13}}, "forms": [{"form": "A", "Na": {"height_A": 1.36, "neighbours_A": {"Mo": [2.84, 2.84, 2.85, 2.86, 2.87, 2.92, 3.15, 3.19, 3.25, 3.26, 3.27, 3.31]}, "next_atom_beyond_those_A": 3.61, "Voronoi_volume_A3": 19.9, "from_the_nearest_Mo_site_A": 0.57, "Bader_charge_e": 0.73}, "emptiest_Mo_site_before_it_was_emptied": {"height_A": 1.21, "neighbours_A": {"Mo": [2.44, 2.57, 2.66, 2.67, 2.67, 2.73, 2.87, 2.95, 3.05, 3.05, 3.05]}, "next_atom_beyond_those_A": 3.91, "Voronoi_volume_A3": 15.4}, "nearest_atom_to_that_site_now_A": 2.21, "Na_to_that_A": 2.45, "host_atoms_well_off_their_sites": 3, "over_the_lowest_form_eV": {"r²SCAN": 0.0}}, {"form": "B", "Na": {"height_A": 1.39, "neighbours_A": {"Mo": [2.84, 2.84, 2.85, 2.86, 2.87, 2.92, 3.15, 3.18, 3.24, 3.26, 3.27, 3.31]}, "next_atom_beyond_those_A": 3.61, "Voronoi_volume_A3": 19.9, "from_the_nearest_Mo_site_A": 0.66, "Bader_charge_e": 0.74}, "emptiest_Mo_site_before_it_was_emptied": {"height_A": 1.22, "neighbours_A": {"Mo": [2.44, 2.57, 2.66, 2.67, 2.67, 2.74, 2.83, 2.96, 3.05, 3.05, 3.05]}, "next_atom_beyond_those_A": 3.89, "Voronoi_volume_A3": 15.4}, "nearest_atom_to_that_site_now_A": 2.0, "Na_to_that_A": 2.18, "over_the_lowest_form_eV": {"r²SCAN": 0.18}}, {"form": "C", "Na": {"height_A": 1.42, "neighbours_A": {"Mo": [2.8, 2.81, 2.81, 2.84, 2.87, 2.97, 3.18, 3.19, 3.24, 3.26, 3.27, 3.28]}, "next_atom_beyond_those_A": 3.61, "Voronoi_volume_A3": 19.7, "from_the_nearest_Mo_site_A": 0.61, "Bader_charge_e": 0.73}, "emptiest_Mo_site_before_it_was_emptied": {"height_A": 1.22, "neighbours_A": {"Mo": [2.44, 2.57, 2.66, 2.67, 2.67, 2.74, 2.83, 2.96, 3.05, 3.05, 3.05]}, "next_atom_beyond_those_A": 3.89, "Voronoi_volume_A3": 15.4}, "nearest_atom_to_that_site_now_A": 2.03, "Na_to_that_A": 2.24, "over_the_lowest_form_eV": {"r²SCAN": 0.26}}, {"form": "D", "Na": {"height_A": 1.34, "neighbours_A": {"Mo": [2.52, 2.53, 2.77, 2.87, 2.95, 2.95, 2.97, 2.98, 3.01, 3.06, 3.18]}, "next_atom_beyond_those_A": 4.0, "Voronoi_volume_A3": 17.4, "from_the_nearest_Mo_site_A": 0.42, "Bader_charge_e": 0.69}, "emptiest_Mo_site_before_it_was_emptied": {"height_A": 1.22, "neighbours_A": {"Mo": [2.44, 2.57, 2.66, 2.67, 2.67, 2.74, 2.83, 2.96, 3.05, 3.05, 3.05]}, "next_atom_beyond_those_A": 3.89, "Voronoi_volume_A3": 15.4}, "nearest_atom_to_that_site_now_A": 1.77, "Na_to_that_A": 4.36, "host_atoms_well_off_their_sites": 2, "over_the_lowest_form_eV": {"r²SCAN": 1.12}}, {"form": "E", "Na": {"height_A": 1.34, "neighbours_A": {"Mo": [2.52, 2.55, 2.78, 2.82, 2.97, 2.98, 2.99, 3.05, 3.07, 3.1, 3.2]}, "next_atom_beyond_those_A": 3.93, "Voronoi_volume_A3": 17.8, "from_the_nearest_Mo_site_A": 0.41, "Bader_charge_e": 0.69}, "emptiest_Mo_site_before_it_was_emptied": {"height_A": 1.22, "neighbours_A": {"Mo": [2.44, 2.57, 2.66, 2.67, 2.67, 2.74, 2.83, 2.96, 3.05, 3.05, 3.05]}, "next_atom_beyond_those_A": 3.89, "Voronoi_volume_A3": 15.4}, "nearest_atom_to_that_site_now_A": 1.6, "Na_to_that_A": 4.32, "host_atoms_well_off_their_sites": 2, "over_the_lowest_form_eV": {"r²SCAN": 1.22}}, {"form": "F", "Na": {"height_A": 1.31, "neighbours_A": {"Mo": [2.52, 2.58, 2.8, 2.81, 2.98, 2.99, 3.01, 3.11, 3.12, 3.15, 3.19]}, "next_atom_beyond_those_A": 3.89, "Voronoi_volume_A3": 18.2, "from_the_nearest_Mo_site_A": 0.37, "Bader_charge_e": 0.69}, "emptiest_Mo_site_before_it_was_emptied": {"height_A": 1.22, "neighbours_A": {"Mo": [2.44, 2.57, 2.66, 2.67, 2.67, 2.74, 2.83, 2.96, 3.05, 3.05, 3.05]}, "next_atom_beyond_those_A": 3.89, "Voronoi_volume_A3": 15.4}, "nearest_atom_to_that_site_now_A": 1.6, "Na_to_that_A": 4.38, "host_atoms_well_off_their_sites": 2, "over_the_lowest_form_eV": {"r²SCAN": 1.25}}], "lowest_form_over_the_lowest_state_of_Na_here_eV": {"r²SCAN": 0.79, "PBEsol": 0.74, "RPBE": 0.71}, "main_hops": [{"hop": 1, "between_forms": ["F", "C"], "atoms_that_move_A": [["Na", 2.01], ["Mo", 1.69], ["Mo", 1.05]], "Na_at_the_top": {"height_A": 1.37, "neighbours_A": {"Mo": [2.65, 2.65, 2.65, 2.73, 2.75, 2.77, 2.89, 3.17, 3.2, 3.23]}, "next_atom_beyond_those_A": 3.46, "Voronoi_volume_A3": 17.6, "Bader_charge_e": 0.69}, "top_over_its_two_ends_eV": {"r²SCAN": [0.31, 1.31]}, "top_over_the_lowest_form_eV": {"r²SCAN": 1.57}}, {"hop": 2, "between_forms": ["D", "F"], "atoms_that_move_A": [["Mo", 2.24], ["Mo", 2.06], ["Mo", 1.37], ["Mo", 0.92], ["Mo", 0.9]], "Mo_at_the_top": {"height_A": 1.37, "neighbours_A": {"Mo": [2.61, 2.64, 2.64, 2.66, 2.7, 2.71, 2.77, 3.0, 3.17, 3.22, 3.31, 3.4]}, "next_atom_beyond_those_A": 4.06, "Voronoi_volume_A3": 16.5, "Bader_charge_e": 0.01}, "top_over_its_two_ends_eV": {"r²SCAN": [0.59, 0.46]}, "top_over_the_lowest_form_eV": {"r²SCAN": 1.71}}, {"hop": 3, "between_forms": ["E", "F"], "atoms_that_move_A": [["Mo", 2.06], ["Mo", 2.06], ["Mo", 1.42], ["Mo", 1.0], ["Mo", 0.99]], "Mo_at_the_top": {"height_A": 1.39, "neighbours_A": {"Mo": [2.58, 2.64, 2.66, 2.67, 2.7, 2.71, 2.77, 3.02, 3.17, 3.18, 3.33, 3.36]}, "next_atom_beyond_those_A": 4.08, "Voronoi_volume_A3": 16.4, "Bader_charge_e": 0.01}, "top_over_its_two_ends_eV": {"r²SCAN": [0.49, 0.46]}, "top_over_the_lowest_form_eV": {"r²SCAN": 1.71}}], "lowest_route_along_[1-10]": {"hops_in_a_repeat": 6, "repeat_A": {"[1-10]": 4.46, "[11-2]": 0.0}, "highest_hop": 3, "migration_barrier_eV": {"r²SCAN": 1.71, "PBEsol": 1.56, "RPBE": 1.65}}, "lowest_route_along_[11-2]": {"hops_in_a_repeat": 10, "repeat_A": {"[1-10]": 2.23, "[11-2]": 3.86}, "highest_hop": 3, "migration_barrier_eV": {"r²SCAN": 1.71, "PBEsol": 1.56, "RPBE": 1.65}}}, {"defect": "Na as an interstitial, or on a site beside an interstitial Mo atom", "searched": {"PET-MAD": {"starts": 208, "forms": 87, "paths": 880}, "r²SCAN": {"forms": 11, "paths": 8, "further_tops_looked_at": 11}}, "forms": [{"form": "A", "Na": {"height_A": 2.68, "neighbours_A": {"Mo": [2.67, 2.73, 2.8, 2.95, 2.97, 2.98, 3.02, 3.04, 3.11, 3.14, 3.16, 3.21, 3.22]}, "next_atom_beyond_those_A": 3.55, "Voronoi_volume_A3": 18.6, "from_the_nearest_Mo_site_A": 0.39, "Bader_charge_e": 0.72}, "Mo_atom_farthest_off_a_site": {"height_A": 0.39, "neighbours_A": {"Mo": [2.33, 2.52, 2.67, 2.68, 2.7, 2.79, 2.79, 2.84, 3.02, 3.03, 3.04]}, "next_atom_beyond_those_A": 3.47, "Voronoi_volume_A3": 14.8, "from_the_nearest_Mo_site_A": 1.54}, "Na_to_that_A": 3.55, "host_atoms_well_off_their_sites": 5, "over_the_lowest_form_eV": {"r²SCAN": 0.0}}, {"form": "B", "Na": {"height_A": 2.74, "neighbours_A": {"Mo": [2.67, 2.72, 2.8, 2.94, 2.97, 2.99, 3.01, 3.06, 3.11, 3.14, 3.17, 3.2, 3.21]}, "next_atom_beyond_those_A": 3.54, "Voronoi_volume_A3": 18.6, "from_the_nearest_Mo_site_A": 0.16, "Bader_charge_e": 0.72}, "Mo_atom_farthest_off_a_site": {"height_A": 0.36, "neighbours_A": {"Mo": [2.31, 2.51, 2.66, 2.67, 2.7, 2.74, 2.85, 2.88, 3.01, 3.02, 3.03]}, "next_atom_beyond_those_A": 3.43, "Voronoi_volume_A3": 14.7, "from_the_nearest_Mo_site_A": 1.57}, "Na_to_that_A": 3.75, "host_atoms_well_off_their_sites": 4, "over_the_lowest_form_eV": {"r²SCAN": 0.0}}, {"form": "C", "Na": {"height_A": 0.04, "neighbours_A": {"Mo": [2.67, 2.72, 2.81, 2.94, 2.97, 2.99, 3.0, 3.07, 3.11, 3.14, 3.17, 3.2, 3.21]}, "next_atom_beyond_those_A": 3.54, "Voronoi_volume_A3": 18.6, "from_the_nearest_Mo_site_A": 0.22, "Bader_charge_e": 0.72}, "Mo_atom_farthest_off_a_site": {"height_A": 0.02, "neighbours_A": {"Mo": [2.32, 2.33, 2.68, 2.68, 2.82, 2.85, 2.88, 2.93, 2.94, 3.01], "Na": [2.67]}, "next_atom_beyond_those_A": 3.78, "Voronoi_volume_A3": 14.3, "from_the_nearest_Mo_site_A": 1.91}, "Na_to_that_A": 2.67, "host_atoms_well_off_their_sites": 1, "over_the_lowest_form_eV": {"r²SCAN": 0.18}}, {"form": "D", "Na": {"height_A": 2.71, "neighbours_A": {"Mo": [2.32, 2.32, 2.68, 2.68, 2.68, 2.84, 2.84, 2.87, 2.88, 2.94, 2.95]}, "next_atom_beyond_those_A": 3.82, "Voronoi_volume_A3": 14.1, "from_the_nearest_Mo_site_A": 0.8, "Bader_charge_e": 0.66}, "Mo_atom_farthest_off_a_site": {"height_A": 0.39, "neighbours_A": {"Na": [2.32], "Mo": [2.46, 2.65, 2.66, 2.67, 2.78, 2.82, 2.84, 3.01, 3.03, 3.03]}, "next_atom_beyond_those_A": 3.44, "Voronoi_volume_A3": 14.5, "from_the_nearest_Mo_site_A": 1.55}, "Na_to_that_A": 2.32, "host_atoms_well_off_their_sites": 4, "over_the_lowest_form_eV": {"r²SCAN": 0.57}}], "lowest_form_over_the_lowest_state_of_Na_here_eV": {"r²SCAN": 0.98, "PBEsol": 0.98, "RPBE": 0.94}, "main_hops": [{"hop": 1, "between_forms": ["A", "D"], "atoms_that_move_A": [["Na", 2.45], ["Mo", 2.4]], "Na_at_the_top": {"height_A": 2.62, "neighbours_A": {"Mo": [2.42, 2.53, 2.54, 2.63, 2.65, 2.79, 2.94, 2.96]}, "next_atom_beyond_those_A": 3.19, "Voronoi_volume_A3": 16.7, "Bader_charge_e": 0.68}, "top_over_its_two_ends_eV": {"r²SCAN": [1.55, 0.98]}, "top_over_the_lowest_form_eV": {"r²SCAN": 1.55}}, {"hop": 2, "between_forms": ["A", "D"], "atoms_that_move_A": [["Na", 2.49], ["Mo", 2.41]], "Na_at_the_top": {"height_A": 2.67, "neighbours_A": {"Mo": [2.42, 2.5, 2.57, 2.62, 2.67, 2.79, 2.93, 3.02, 3.12]}, "next_atom_beyond_those_A": 3.43, "Voronoi_volume_A3": 16.7, "Bader_charge_e": 0.68}, "top_over_its_two_ends_eV": {"r²SCAN": [1.58, 1.01]}, "top_over_the_lowest_form_eV": {"r²SCAN": 1.58}}], "lowest_route_along_[1-10]": {"hops_in_a_repeat": 2, "repeat_A": {"[1-10]": 2.23, "[11-2]": 3.86}, "highest_hop": 2, "migration_barrier_eV": {"r²SCAN": 1.58, "PBEsol": 1.58, "RPBE": 1.58}}, "lowest_route_along_[11-2]": {"hops_in_a_repeat": 2, "repeat_A": {"[1-10]": 2.23, "[11-2]": 3.86}, "highest_hop": 2, "migration_barrier_eV": {"r²SCAN": 1.58, "PBEsol": 1.58, "RPBE": 1.58}}}], "result": {"in the perfect crystal": {"carried_in_r²SCAN_by": "Na in place of Mo, with one Mo vacancy", "activation_energy_eV": {"r²SCAN": 4.15, "PBEsol": 4.02, "RPBE": 3.72}}, "along [1-10]": {"carried_in_r²SCAN_by": "Na in place of Mo, with one Mo vacancy", "activation_energy_eV": {"r²SCAN": 2.51, "PBEsol": 2.3, "RPBE": 2.35}}, "along [11-2]": {"carried_in_r²SCAN_by": "Na in place of Mo, with one Mo vacancy", "activation_energy_eV": {"r²SCAN": 2.51, "PBEsol": 2.3, "RPBE": 2.35}}, "segregation_energy_eV_negative_if_bound": {"r²SCAN": -1.02, "PBEsol": -0.81, "RPBE": -0.92}, "easiest_top_over_the_lowest_state_in_the_perfect_crystal_eV": {"r²SCAN": 1.49, "PBEsol": 1.48, "RPBE": 1.43}, "easiest_direction_less_the_perfect_crystal_eV": {"r²SCAN": -1.64, "PBEsol": -1.72, "RPBE": -1.37}, "agreement": "The methods agree on the sign. In r²SCAN, PBEsol and RPBE the activation energy is lower along the boundary. They span 0.35 eV, or 20% of the largest.", "with_the_segregation_energy_counted": {"about": "That difference plus the segregation energy is the change in the activation energy of the flux of Na, while it's dilute and in equilibrium with the perfect crystal. A strongly bound one soon fills its sites, and then gains less.", "easiest_direction_less_the_perfect_crystal_eV": {"r²SCAN": -2.66, "PBEsol": -2.53, "RPBE": -2.28}, "agreement": "The methods agree on the sign. In r²SCAN, PBEsol and RPBE that flux has a lower activation energy along the boundary. They span 0.38 eV, or 14% of the largest."}, "log10_rates": {"about": "The common logarithm of (kT/h) exp(−E/kT), per second, with that activation energy as E. The prefactor is assumed, and entropies and correlation are left out, so it may be off by a few powers of ten.", "at_100_C": {"easiest direction": {"r²SCAN": -21.0, "PBEsol": -18.2, "RPBE": -18.8, "spread": 2.8}, "perfect crystal": {"r²SCAN": -43.2, "PBEsol": -41.4, "RPBE": -37.4, "spread": 5.8}}, "at_400_C": {"easiest direction": {"r²SCAN": -5.6, "PBEsol": -4.1, "RPBE": -4.4, "spread": 1.5}, "perfect crystal": {"r²SCAN": -17.9, "PBEsol": -17.0, "RPBE": -14.7, "spread": 3.2}}}}, "structures": {"of": "Na in place of Mo, with one Mo vacancy, at the boundary, relaxed in r²SCAN", "cell_A": [[8.9117, 0.0, 0.0], [4.4559, 7.7178, 0.0], [0.0, 0.0, 27.8113]], "boundary_at_z_A": 13.91, "symbols": "Mo Mo Mo Mo Mo Mo Mo Mo Mo Mo Mo Mo Mo Mo Mo Mo Mo Mo Mo Mo Mo Mo Mo Mo Mo Mo Mo Mo Mo Mo Mo Mo Mo Mo Mo Mo Mo Mo Mo Mo Mo Mo Mo Mo Mo Mo Mo Mo Mo Mo Mo Mo Mo Mo Mo Mo Mo Mo Mo Mo Mo Mo Mo Mo Mo Mo Mo Mo Mo Mo Mo Mo Mo Mo Mo Mo Mo Mo Mo Mo Mo Mo Mo Mo Mo Mo Mo Mo Mo Mo Mo Mo Mo Mo Mo Mo Mo Mo Mo Mo Mo Mo Mo Mo Mo Mo Mo Mo Mo Mo Mo Mo Mo Mo Mo Mo Mo Mo Na", "lowest_form_A": [[3.34, 1.93, 0.01], [1.06, 0.78, 1.22], [5.52, 3.34, 1.92], [5.62, 3.09, 25.91], [1.17, 0.51, 26.6], [5.57, 5.79, 0.01], [3.29, 4.64, 1.22], [7.74, 7.2, 1.92], [7.85, 6.95, 25.91], [3.4, 4.37, 26.6], [7.8, 1.93, 0.01], [5.51, 0.78, 1.22], [9.97, 3.34, 1.92], [10.08, 3.09, 25.91], [5.63, 0.51, 26.6], [10.03, 5.79, 0.01], [7.74, 4.64, 1.22], [12.2, 7.2, 1.92], [12.31, 6.95, 25.91], [7.85, 4.37, 26.6], [3.29, 2.07, 2.87], [1.06, 0.78, 3.8], [5.52, 3.35, 4.7], [3.3, 2.08, 5.62], [1.06, 0.78, 6.54], [5.52, 3.36, 7.5], [3.33, 2.1, 8.37], [1.07, 0.78, 9.23], [5.54, 3.35, 10.4], [3.25, 1.96, 11.16], [1.14, 0.5, 13.09], [3.32, 1.81, 14.0], [5.61, 3.06, 14.9], [1.15, 0.47, 15.81], [3.37, 1.78, 16.72], [5.61, 3.07, 17.63], [1.16, 0.49, 18.56], [3.39, 1.79, 19.46], [5.62, 3.06, 20.38], [1.16, 0.5, 21.28], [3.39, 1.78, 22.21], [5.62, 3.08, 23.12], [1.16, 0.51, 24.02], [3.4, 1.79, 24.96], [5.51, 5.92, 2.87], [3.29, 4.64, 3.8], [7.75, 7.22, 4.7], [5.52, 5.92, 5.62], [3.3, 4.65, 6.54], [7.75, 7.21, 7.42], [5.52, 5.89, 8.4], [3.32, 4.63, 9.35], [5.56, 5.86, 11.15], [3.52, 4.27, 12.95], [7.76, 7.25, 10.0], [5.6, 5.58, 13.97], [7.85, 6.92, 14.92], [3.4, 4.36, 15.81], [5.61, 5.63, 16.71], [7.84, 6.93, 17.65], [3.39, 4.35, 18.55], [5.62, 5.64, 19.46], [7.85, 6.93, 20.38], [3.39, 4.36, 21.29], [5.62, 5.64, 22.21], [7.85, 6.93, 23.13], [3.39, 4.37, 24.02], [5.62, 5.65, 24.96], [7.74, 2.07, 2.87], [5.52, 0.78, 3.8], [9.97, 3.36, 4.7], [7.74, 2.08, 5.62], [5.52, 0.8, 6.54], [9.98, 3.36, 7.4], [7.72, 2.1, 8.37], [5.52, 0.82, 9.3], [9.97, 3.35, 9.94], [7.86, 1.97, 11.14], [7.81, 6.88, 12.4], [10.06, 3.12, 12.35], [7.88, 1.81, 14.0], [10.06, 3.09, 14.91], [5.61, 0.51, 15.8], [7.85, 1.78, 16.72], [10.07, 3.07, 17.64], [5.61, 0.5, 18.53], [7.84, 1.79, 19.46], [10.07, 3.07, 20.37], [5.62, 0.5, 21.29], [7.85, 1.78, 22.21], [10.08, 3.07, 23.13], [5.62, 0.51, 24.02], [7.85, 1.79, 24.96], [9.97, 5.93, 2.87], [7.75, 4.64, 3.8], [12.2, 7.22, 4.7], [9.97, 5.93, 5.62], [7.74, 4.65, 6.54], [12.21, 7.21, 7.42], [9.98, 5.94, 8.36], [7.73, 4.64, 9.34], [12.2, 7.26, 10.0], [10.01, 5.75, 11.25], [7.68, 4.26, 12.92], [12.3, 6.88, 12.4], [10.06, 5.65, 13.99], [12.28, 6.92, 14.93], [7.82, 4.36, 15.81], [10.07, 5.63, 16.72], [12.3, 6.93, 17.65], [7.84, 4.35, 18.55], [10.07, 5.64, 19.46], [12.3, 6.93, 20.38], [7.85, 4.36, 21.29], [10.08, 5.64, 22.21], [12.31, 6.94, 23.13], [7.85, 4.37, 24.02], [10.08, 5.65, 24.96], [5.59, 0.9, 12.55]], "top_of_the_easiest_route_A": [[3.34, 1.93, 0.01], [1.06, 0.78, 1.22], [5.52, 3.34, 1.92], [5.62, 3.09, 25.91], [1.17, 0.51, 26.6], [5.57, 5.79, 0.01], [3.29, 4.64, 1.22], [7.74, 7.2, 1.92], [7.85, 6.95, 25.91], [3.4, 4.37, 26.6], [7.8, 1.93, 0.01], [5.51, 0.78, 1.22], [9.97, 3.34, 1.92], [10.08, 3.09, 25.91], [5.63, 0.51, 26.6], [10.03, 5.79, 0.01], [7.74, 4.64, 1.22], [12.2, 7.2, 1.92], [12.31, 6.95, 25.91], [7.85, 4.37, 26.6], [3.29, 2.06, 2.88], [1.07, 0.76, 3.81], [5.52, 3.34, 4.72], [3.29, 2.04, 5.63], [1.07, 0.75, 6.56], [5.53, 3.32, 7.46], [3.31, 2.04, 8.4], [1.08, 0.74, 9.32], [5.54, 3.31, 10.22], [3.29, 2.0, 11.13], [1.08, 0.71, 12.23], [5.53, 3.32, 12.82], [3.41, 2.03, 13.86], [-0.34, -0.0, 15.31], [3.44, 1.91, 16.71], [5.59, 3.14, 17.78], [1.14, 0.55, 18.39], [3.36, 1.81, 19.44], [5.61, 3.11, 20.37], [1.16, 0.53, 21.25], [3.39, 1.81, 22.19], [5.62, 3.09, 23.12], [1.16, 0.53, 24.01], [3.39, 1.8, 24.94], [5.52, 5.92, 2.88], [3.3, 4.62, 3.81], [7.75, 7.2, 4.72], [5.52, 5.91, 5.63], [3.29, 4.61, 6.55], [7.76, 7.18, 7.47], [5.53, 5.89, 8.4], [3.31, 4.6, 9.29], [7.76, 7.18, 10.23], [5.54, 5.91, 11.14], [3.32, 4.59, 12.04], [7.84, 7.13, 12.97], [5.53, 5.81, 13.91], [6.75, 7.79, 15.3], [5.59, 5.72, 16.71], [7.89, 6.95, 17.6], [3.39, 4.41, 18.54], [5.61, 5.72, 19.43], [7.83, 6.98, 20.34], [3.39, 4.39, 21.28], [5.62, 5.67, 22.18], [7.85, 6.95, 23.1], [3.39, 4.39, 24.02], [5.62, 5.66, 24.94], [7.74, 2.06, 2.88], [5.52, 0.76, 3.81], [9.98, 3.33, 4.71], [7.76, 2.04, 5.63], [5.53, 0.75, 6.55], [9.98, 3.32, 7.47], [7.75, 2.04, 8.4], [5.53, 0.74, 9.3], [9.99, 3.29, 10.21], [7.78, 2.0, 11.12], [5.54, 0.72, 12.08], [10.0, 3.36, 12.86], [7.7, 2.03, 13.81], [9.96, 2.82, 15.26], [5.47, 0.32, 15.34], [7.74, 1.92, 16.73], [10.08, 3.19, 17.69], [5.6, 0.55, 18.52], [7.86, 1.82, 19.44], [10.07, 3.1, 20.36], [5.62, 0.53, 21.27], [7.84, 1.81, 22.19], [10.07, 3.09, 23.1], [5.62, 0.52, 24.02], [7.85, 1.8, 24.95], [9.97, 5.92, 2.88], [7.75, 4.62, 3.81], [12.21, 7.2, 4.72], [9.98, 5.9, 5.62], [7.76, 4.62, 6.55], [12.21, 7.18, 7.47], [9.99, 5.89, 8.4], [7.76, 4.6, 9.3], [12.23, 7.18, 10.23], [9.99, 5.88, 11.11], [7.76, 4.61, 12.05], [12.17, 7.11, 12.92], [10.04, 5.79, 13.93], [12.1, 4.53, 15.17], [7.94, 4.86, 15.21], [10.07, 5.7, 16.64], [12.23, 6.94, 17.65], [7.83, 4.42, 18.52], [10.06, 5.69, 19.45], [12.3, 6.97, 20.35], [7.84, 4.39, 21.27], [10.07, 5.68, 22.18], [12.3, 6.95, 23.1], [7.85, 4.39, 24.02], [10.08, 5.66, 24.94], [5.65, 3.19, 15.3]]}, "notes_on_the_results": {"doubts": ["For Na in place of Mo, with one Mo vacancy, at the boundary: its highest hop along [1-10] moves 5 atoms at once, by 7.5 Å in all, in a cell only 8.9 Å wide, so its barrier may depend on that width.", "For Na in place of Mo, with one Mo vacancy, at the boundary: its highest hop along [11-2] moves 5 atoms at once, by 7.5 Å in all, in a cell only 8.9 Å wide, so its barrier may depend on that width."]}, "run_times": ["search for forms and paths on the learned potential PET-MAD, 25 runs (119 to 129 atoms): 2 to 4,152 s each on 8 vCPUs (AMD EPYC 9755).", "search for forms and paths on the learned potential PET-MAD, 4 runs (119 to 121 atoms): 20 to 6,612 s each on 16 vCPUs (AMD EPYC 9755).", "force constants on the learned potential PET-MAD, from which DFT's optimiser starts, 22 runs (119 to 121 atoms): 36 to 193 s each on 8 vCPUs (AMD EPYC 9755).", "r²SCAN relaxations of forms, paths and saddles in the DFT code, 25 runs (119 to 121 atoms): 14 to 238 s each on one H100.", "r²SCAN single point, with a search for lower electronic states, in the DFT code, 21 runs (119 to 128 atoms): 36 to 52 s each on one H100.", "PBEsol stresses of the perfect crystal, for its lattice, in the DFT code (1 atoms): 5 s on 16 vCPUs (AMD EPYC).", "PBEsol single point, with a search for lower electronic states, in the DFT code, 11 runs (119 to 128 atoms): 20 to 31 s each on one H100.", "RPBE stresses of the perfect crystal, for its lattice, in the DFT code (1 atoms): 4 s on 16 vCPUs (AMD EPYC).", "RPBE single point, with a search for lower electronic states, in the DFT code, 11 runs (119 to 128 atoms): 17 to 29 s each on one H100.", "r²SCAN single point, with a search for lower electronic states, in the DFT code, 2 runs (120 to 128 atoms): 265 to 537 s each on 16 vCPUs (AMD EPYC).", "PBEsol single point, with a search for lower electronic states, in the DFT code, 2 runs (120 to 128 atoms): 143 to 201 s each on 16 vCPUs (AMD EPYC).", "RPBE single point, with a search for lower electronic states, in the DFT code, 2 runs (120 to 128 atoms): 108 to 193 s each on 16 vCPUs (AMD EPYC).", "r²SCAN relaxations of forms, paths and saddles in the DFT code, 6 runs (127 to 128 atoms): 508 to 1,719 s each on 8 vCPUs (AMD EPYC 9755)."]}